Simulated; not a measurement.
{"formula": "CrV2O6", "space_group": "C2", "property": "Bader charges", "method": {"name": "r²SCAN+U (U = 1 eV on Cr and 1 eV on V), with Bader's analysis of the density", "program": "our DFT code", "known_error": "In our tests on over 100 crystals, our DFT code's and VASP's mean charges of an element differed by 0.01 e in the median, and by about 0.3 e at most, in perchlorates, where our DFT code's match a calculation with all the electrons."}, "notes": ["Sites are numbered by element in the order of the structure's list, and are given only where an element's atoms differ by 0.05 e or more.", "A Bader charge is not an oxidation state: in a salt it's usually smaller, and in an alloy it also counts how the atoms share the space.", "Our own script averages the atoms' charges, and gives any maximum of the density on a bond between two like atoms of a non-metal or metalloid to those atoms.", "The remaining notes are on the crystal's structure and ground state.", "In our tests on oxides, the gap in r²SCAN with a U missed measured ones by 0.5 eV on average, and was about as often too wide as too narrow.", "r²SCAN+U can choose the wrong magnetic order, or give one to a crystal that really has none."], "caution": "The crystal's structure or ground state is in some doubt; see the notes after the results.", "values": {"mean_charges_e": {"Cr": 1.93, "V": 2.24, "O": -1.07}, "charges_of_unlike_sites_e": {"V1": 2.31, "V2": 2.18, "O1": -1.14, "O2": -1.11, "O3": -1.03, "O4": -1.0, "O5": -1.0, "O6": -1.14}, "mean_basin_volumes_Å3": {"Cr": 7.8, "V": 7.7, "O": 15.1}}, "structure": {"cell": {"a": 10.204, "b": 8.968, "c": 5.41, "beta": 110.75}, "sites": [["Cr", "2a", 0, 0, 0], ["Cr", "2b", 0, 0.1598, 0.5], ["V", "4c", 0.2082, 0.6797, 0.0279], ["V", "4c", 0.2175, 0.4677, 0.56], ["O", "4c", 0.0993, 0.0053, 0.3856], ["O", "4c", 0.1109, 0.157, 0.8879], ["O", "4c", 0.1329, 0.3069, 0.4611], ["O", "4c", 0.137, 0.6079, 0.7195], ["O", "4c", 0.1561, 0.5764, 0.2349], ["O", "4c", 0.1644, 0.8674, 0.0462]], "relaxed_in": "r²SCAN+U (U = 1 eV on Cr and 1 eV on V)", "starting_structure": "a calculated one from the Materials Project"}, "ground_state": {"method": "r²SCAN+U", "program": "our DFT code", "energy_above_hull_meV_per_atom": 60, "magnetic_order": "ferromagnetic"}, "notes_on_the_results": {"notes": ["The remaining notes are on the crystal's structure and ground state.", "Another structure of this formula, one built by analogy with a form of CrTa₂O₆, in space group Pc, lies 29 meV per atom below the crystal."]}, "run_times": {"this_property": ["Our DFT code, r²SCAN+U single point with Bader charges (18 atoms, 196 k-points, spin-polarised): 1.9 min on 16 vCPUs (Intel Xeon)."]}}